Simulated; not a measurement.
{"formula": "OsP4", "space_group": "P-1", "property": "relaxed structure and formation energy", "method": {"name": "r²SCAN", "program": "dft", "known_error": "On compounds other than oxides and halides in our tests, it missed measured formation enthalpies by 0.06 eV per atom and volumes by 1.6% on average. Its competing phases and elements may have used any of our builds. Put on one zero, their energies agreed within 0.13 meV per atom in nine of ten, but about one magnetic run in fifty ended in another state."}, "notes": ["A learned potential took the relaxation's first steps, and DFT finished it. No distortion of lower symmetry was looked for, except any that an order of spins or orbitals brings, so the crystal may be unstable against one.", "The values with spin–orbit coupling rest on a further run, with no atom moved. All the others leave it out.", "The hull is built from a list of measured and predicted phases of these elements, in the same method. Most of those were relaxed by a learned potential and then loosely by DFT, which in a few left the potential's cell as it was.", "In our tests the cohesive energies of 22 transition metals missed by 0.4 eV per atom on average, and a compound carries its elements' errors in proportion.", "A label such as Os1 counts that element's sites, in the structure's order.", "The formation energy is relative to hcp Os and black P (measured enthalpies usually start from red P or else from white P, which lies higher).", "The gap in r²SCAN is typically 20 to 30% too narrow, by our tests."], "structure": {"cell": {"a": 4.735, "b": 7.177, "c": 7.567, "alpha": 111.22, "beta": 90.36, "gamma": 100.45}, "sites": [["Os", "1a", 0, 0, 0], ["Os", "2i", 0.0594, 0.6281, 0.3284], ["P", "2i", 0.1788, 0.1615, 0.7849], ["P", "2i", 0.2057, 0.7037, 0.8767], ["P", "2i", 0.2724, 0.4271, 0.4509], ["P", "2i", 0.3412, 0.9138, 0.5611], ["P", "2i", 0.3915, 0.1701, 0.2311], ["P", "2i", 0.4008, 0.6334, 0.1007]], "relaxed_in": "r²SCAN", "before_relaxation": {"source": "a calculated one from the Materials Project", "space_group": "P-1", "cell": {"a": 4.73, "b": 7.17, "c": 7.557, "alpha": 111.23, "beta": 90.36, "gamma": 100.43}, "sites": [["Os", "1a", 0, 0, 0], ["Os", "2i", 0.0592, 0.6282, 0.3284], ["P", "2i", 0.1795, 0.1615, 0.7848], ["P", "2i", 0.2064, 0.7038, 0.8767], ["P", "2i", 0.273, 0.4271, 0.4507], ["P", "2i", 0.3415, 0.9142, 0.5613], ["P", "2i", 0.3919, 0.1704, 0.2314], ["P", "2i", 0.4012, 0.6335, 0.1003]]}}, "values": {"formation_energy_eV_per_atom": -0.465, "energy_above_hull_meV_per_atom": 0, "cohesive_energy_eV_per_atom": 4.8, "band_gap_eV": 1.47, "gap_is_direct": false, "least_direct_gap_eV": 1.65, "density_g_per_cm3": 6.66, "volume_Å3_per_atom": 15.67, "magnetic_order": "none", "formation_energy_with_spin_orbit_eV_per_atom": -0.456, "band_gap_with_spin_orbit_eV": 1.46, "least_direct_gap_with_spin_orbit_eV": 1.56, "dimensions_of_bonding": 3, "is_polar": false, "nearest_neighbours_Å": {"P–P": 2.16, "Os–P": 2.33}, "neighbours": {"Os1 and Os2": "6 P at 2.33 to 2.42 Å [OsP₆ octahedron, angles 78 to 99°]", "P1, P2 and P3": "2 P at 2.16 to 2.25 Å and 2 Os at 2.33 to 2.42 Å", "P4, P5 and P6": "3 P at 2.16 to 2.33 Å and 1 Os at 2.33 to 2.38 Å"}, "shortest_distances_of_other_pairs_Å": {"Os–Os": 3.68}, "lowest_mixture_of_other_formulas": [{"formula": "OsP3", "space_group": "P-1", "share_of_atoms": 0.8, "formation_energy_eV_per_atom": -0.538, "structure_is_by_analogy": true}, {"formula": "P", "share_of_atoms": 0.2}], "energy_above_that_mixture_meV_per_atom": -35}, "measured": ["Measured: band gap 0.6 eV (h, triclinic, powder, 450 to 500 K, thermal gap, twice the resistivity activation energy, resistivity vs temperature).", "Measured: density 6.73 g/cm³ (h (triclinic), 298 K, X-ray density)."], "notes_on_the_results": {"notes": ["Through its 6 P, Os1 shares corners with 4 Os (Os–P–Os 124 to 126°). Through its 6 P, Os2 shares an edge with 1 Os, and corners with 2 Os (Os–P–Os 124 to 126°).", "Another structure of this formula, in space group P2_1/c, lies 12 meV per atom above the crystal.", "The relaxed crystal is itself among the listed phases, one from the Materials Project, and the Materials Project or the COD lists a sample in its space group.", "No moments survive from a start with parallel spins.", "The band gap is indirect, from a point near k = (−0.22, 0.37, 0.19) to Γ. The least direct gap lies at Γ. Here k is in the reciprocal axes of the conventional cell."]}, "run_times": {"relaxation_and_ground_state": ["r²SCAN single point, 2 runs (15 atoms): 7 s (45 k-points, spin-polarised) and 10 s (180 k-points) on 16 vCPUs (AMD EPYC).", "r²SCAN single point (15 atoms, 36 k-points): 7 s on 4 vCPUs (AMD EPYC).", "r²SCAN relaxation (15 atoms, 45 k-points, 6 steps): 9 s on 16 vCPUs (AMD EPYC).", "r²SCAN single point with band energies, 3 runs (15 atoms, 45 k-points): from 7 s (bands at 75 k-points) to 11 s (bands at 170 k-points) on 16 vCPUs (AMD EPYC), summing to 28 s.", "r²SCAN+SOC single point with band energies (15 atoms, 36 k-points, bands at 14 k-points): 12 s on 16 vCPUs (AMD EPYC).", "Together these used 18 vCPU-minutes."]}}